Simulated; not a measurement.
{"formula": "RbLiMgPo2", "space_group": "I-4m2", "property": "refractive index and optical absorption", "method": {"name": "r²SCAN with spin–orbit coupling, by independent particles, with the shift that would give HSE06's gap without the coupling, and without excitons, local fields or phonons", "program": "dft", "known_error": "In our tests it missed 15 measured gaps of compounds of Tl, Pb or Bi by 0.4 eV on average, mostly too low, and eight refractive indices were 4% too high."}, "notes": ["Each transition is smeared by 0.1 eV, which limits how well an onset is placed.", "The remaining notes are on the crystal's structure and ground state.", "Nearly all the compounds of Po from which the hull is built are copies of like elements' compounds, so a missing competing phase is likelier than usual.", "Without spin–orbit coupling, the gap in r²SCAN+rVV10 of a compound of Pb, Bi or Po can be far wider than the real one, as it is in PbTe and Bi₂Te₃.", "With spin–orbit coupling a gap in r²SCAN+rVV10 is usually too narrow, so it needn't be nearer the real one than the gap without."], "caution": "Some of these results are doubtful; see the notes after them.", "values": {"refractive_index_at_long_wavelengths": 2.46, "electronic_permittivity": 6.04, "refractive_index_at_589_nm": 2.74, "refractive_index_at_589_nm_by_polarisation": {"across c": 2.74, "along c": 2.73}, "birefringence_at_long_wavelengths": 0.021, "birefringence_at_589_nm": 0.01, "abbe_number": null, "onset_of_direct_absorption_at_1_per_μm_eV": 1.55, "onset_above_band_gap_eV": 0.1, "onset_of_direct_absorption_at_10_per_μm_eV": 2.83, "direct_absorption_at_589_nm_per_μm": 4.6, "efficiency_of_an_ideal_solar_cell_0.5_μm_thick_by_direct_absorption_percent": 28.9}, "structure": {"cell": {"a": 4.662, "c": 15.455}, "sites": [["Rb", "2a", 0, 0, 0], ["Li", "2c", 0, 0.5, 0.25], ["Mg", "2d", 0, 0.5, 0.75], ["Po", "4e", 0, 0, 0.3611]], "relaxed_in": "r²SCAN+rVV10", "starting_structure": "a guess, made by putting other elements into another crystal's structure, with its cell estimated from like compounds, by learned potentials and a fit to DFT's volumes"}, "ground_state": {"method": "r²SCAN+rVV10", "program": "dft", "energy_above_hull_meV_per_atom": 0, "magnetic_order": "none"}, "notes_on_the_results": {"notes": ["Every transition is moved up by 0.08 eV, which without the coupling would make the least direct gap 2.09 eV, as in HSE06. The coupling narrows r²SCAN's least direct gap by 0.64 eV, to 1.37 eV, which the shift makes 1.45 eV. It narrows r²SCAN's band gap by 0.56 eV, and the same change turns the 2.01 eV in HSE06 into 1.45 eV.", "The polarisations' onsets lie close together: their spread, from where one reaches 1 per μm to where all do, is 0.08 eV.", "Up to 8 eV, the mean ε₂, smoothed by 0.1 eV, has a peak of 9.3 at 4.6 eV.", "Light of 589 nm lies above the direct gap, so the index there is the real part of a complex one, which we haven't tested and which can change fast with the wavelength. The mean index rises by 0.1140 from 656 to 486 nm, for an Abbe number of 15.2, which doesn't count, since the crystal absorbs at or near those wavelengths.", "Sunlight (AM1.5G) offers 30.9 mA/cm² above the band gap of 1.45 eV, of which a film 500 nm thick on a mirror, with no reflection at its front, absorbs 27.3. With only the radiative loss of a perfect absorber with that gap, a film's efficiency would be 28.9%.", "Without the coupling, by the same functional and shift, absorption would reach 1 per μm at 2.19 eV, which is 0.18 eV above its band gap of 2.01 eV; the spread between polarisations would be 0.15 eV; at 589 nm the absorption would be 0.29 per μm and the index 2.69; a film's efficiency would be 17.4%."]}, "run_times": {"this_property": ["r²SCAN single point, 2 runs (5 atoms): 6 s (75 k-points) and 11 s (243 k-points) on 4 vCPUs (Intel Xeon).", "r²SCAN single point with band energies, 3 runs (5 atoms, 75 k-points): from 7 s (bands at 10 k-points) to 22 s (bands at 55 k-points) on 4 vCPUs (Intel Xeon), summing to 43 s.", "HSE06 single point with band energies (5 atoms, 75 k-points, bands at 4 k-points): 41 s on 16 vCPUs (Intel Xeon).", "r²SCAN+SOC single point with band energies (5 atoms, 75 k-points, with a search for the band edges over many further k-points): 20 s on 16 vCPUs (AMD EPYC).", "r²SCAN+SOC single point with independent-particle optics (5 atoms, 147 k-points, 18,375-point k-mesh for the optics, 60 empty bands): 27 min on 32 vCPUs (Intel Xeon).", "r²SCAN single point with independent-particle optics (5 atoms, 147 k-points, 18,375-point k-mesh for the optics, 30 empty bands): 1.8 min on 16 vCPUs (AMD EPYC).", "r²SCAN single point with independent-particle optics (5 atoms, 100 k-points, 30 empty bands, k·p interpolation between the k-points): 74 s on 4 vCPUs (Intel Xeon).", "Together these used 15 vCPU-hours."]}}